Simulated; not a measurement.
{"formula": "Cu3MgV4O14", "space_group": "P1", "property": "electric field gradients and quadrupole couplings", "method": {"name": "r²SCAN+U (U = 3 eV on Cu and 1 eV on V)", "program": "dft", "known_error": "In our tests on 74 crystals, none a known magnet or with a U, 83 quadrupole couplings lay typically 10% from the measured ones, but small ones can be far off, and in four salts with nearly degenerate d orbitals Fe's Mössbauer splittings were mostly 1.6 to 3 times too large."}, "notes": ["The gradients are for atoms at rest. Vzz is the tensor's principal value of largest size. A coupling is the size of eQVzz/h, for the isotope's tabulated quadrupole moment Q (Stone, IAEA, INDC(NDS)-0833, 2021). A site's number counts its element's sites in the structure's order.", "The gradients are those of the magnetic state, whose order, uneven filling of the orbitals or slight distortion can give a site a gradient or an asymmetry that the structure's symmetry forbids. Where it makes a site's atoms differ, the largest is given. An NQR line leaves out the hyperfine field of that order, which would split it.", "The remaining notes are on the crystal's structure and ground state.", "In our tests on ten oxides and oxychlorides of divalent Cu, the gap in r²SCAN with a U missed measured ones by 0.4 eV on average, and was from 1.0 too narrow to 0.4 too wide.", "r²SCAN+U can choose the wrong magnetic order, or give one to a crystal that really has none."], "caution": "Some of these results are doubtful; see the notes after them.", "values": {"sites": {"Cu1": {"Vzz_1e21_V_per_m2": -18.3, "asymmetry": 0.58, "Vzz_axis": "at 76° to its shortest bond (to O)", "isotope": "63Cu", "quadrupole_coupling_size_MHz": 97.4, "highest_NQR_line_MHz": 51.4}, "Cu2": {"Vzz_1e21_V_per_m2": -17.3, "asymmetry": 0.48, "Vzz_axis": "at 77° to its shortest bond (to O)", "isotope": "63Cu", "quadrupole_coupling_size_MHz": 91.9, "highest_NQR_line_MHz": 47.7}, "Cu3": {"Vzz_1e21_V_per_m2": -17.6, "asymmetry": 0.6, "Vzz_axis": "at 77° to its shortest bond (to O)", "isotope": "63Cu", "quadrupole_coupling_size_MHz": 93.8, "highest_NQR_line_MHz": 49.6}, "Mg": {"Vzz_1e21_V_per_m2": 1.47, "asymmetry": 0.36, "isotope": "25Mg", "quadrupole_coupling_size_MHz": 7.1, "highest_NQR_line_MHz": 2.08}, "V1": {"Vzz_1e21_V_per_m2": 2.93, "asymmetry": 0.65, "isotope": "51V", "quadrupole_coupling_size_MHz": 3.69, "highest_NQR_line_MHz": 0.755}, "V2": {"Vzz_1e21_V_per_m2": 3.28, "asymmetry": 0.29, "isotope": "51V", "quadrupole_coupling_size_MHz": 4.13, "highest_NQR_line_MHz": 0.877}, "V3": {"Vzz_1e21_V_per_m2": 3.81, "asymmetry": 0.13, "isotope": "51V", "quadrupole_coupling_size_MHz": 4.8, "highest_NQR_line_MHz": 1.03}, "V4": {"Vzz_1e21_V_per_m2": 3.78, "asymmetry": 0.28, "isotope": "51V", "quadrupole_coupling_size_MHz": 4.76, "highest_NQR_line_MHz": 1.01}, "O1": {"Vzz_1e21_V_per_m2": 4.57, "asymmetry": 0.76, "isotope": "17O", "quadrupole_coupling_size_MHz": 2.83, "highest_NQR_line_MHz": 0.779}, "O2": {"Vzz_1e21_V_per_m2": -5.34, "asymmetry": 0.82, "isotope": "17O", "quadrupole_coupling_size_MHz": 3.3, "highest_NQR_line_MHz": 0.899}, "O3": {"Vzz_1e21_V_per_m2": 4.38, "asymmetry": 0.86, "isotope": "17O", "quadrupole_coupling_size_MHz": 2.71, "highest_NQR_line_MHz": 0.733}, "O4": {"Vzz_1e21_V_per_m2": 3.7, "asymmetry": 0.23, "isotope": "17O", "quadrupole_coupling_size_MHz": 2.29, "highest_NQR_line_MHz": 0.68}, "O5": {"Vzz_1e21_V_per_m2": -4.18, "asymmetry": 0.46, "isotope": "17O", "quadrupole_coupling_size_MHz": 2.59, "highest_NQR_line_MHz": 0.748}, "O6": {"Vzz_1e21_V_per_m2": -4.49, "asymmetry": 0.29, "isotope": "17O", "quadrupole_coupling_size_MHz": 2.78, "highest_NQR_line_MHz": 0.82}, "O7": {"Vzz_1e21_V_per_m2": 3.83, "asymmetry": 0.31, "isotope": "17O", "quadrupole_coupling_size_MHz": 2.37, "highest_NQR_line_MHz": 0.698}, "O8": {"Vzz_1e21_V_per_m2": -2.08, "asymmetry": 0.6, "isotope": "17O", "quadrupole_coupling_size_MHz": 1.29, "highest_NQR_line_MHz": 0.364}, "O9": {"Vzz_1e21_V_per_m2": -3.76, "asymmetry": 0.42, "isotope": "17O", "quadrupole_coupling_size_MHz": 2.33, "highest_NQR_line_MHz": 0.676}, "O10": {"Vzz_1e21_V_per_m2": 4.47, "asymmetry": 0.77, "isotope": "17O", "quadrupole_coupling_size_MHz": 2.76, "highest_NQR_line_MHz": 0.76}, "O11": {"Vzz_1e21_V_per_m2": -5.47, "asymmetry": 0.69, "isotope": "17O", "quadrupole_coupling_size_MHz": 3.38, "highest_NQR_line_MHz": 0.943}, "O12": {"Vzz_1e21_V_per_m2": 4.31, "asymmetry": 0.27, "isotope": "17O", "quadrupole_coupling_size_MHz": 2.67, "highest_NQR_line_MHz": 0.788}, "O13": {"Vzz_1e21_V_per_m2": 4.31, "asymmetry": 0.38, "isotope": "17O", "quadrupole_coupling_size_MHz": 2.67, "highest_NQR_line_MHz": 0.778}, "O14": {"Vzz_1e21_V_per_m2": -5.78, "asymmetry": 0.63, "isotope": "17O", "quadrupole_coupling_size_MHz": 3.58, "highest_NQR_line_MHz": 1.01}}}, "structure": {"cell": {"a": 5.535, "b": 5.6, "c": 10.124, "alpha": 104.1, "beta": 103.46, "gamma": 92.88}, "sites": [["Cu", "1a", 0, 0, 0], ["Cu", "1a", 0.1512, 0.8488, 0.5007], ["Cu", "1a", 0.6259, 0.6139, 0.5294], ["Mg", "1a", 0.7972, 0.4954, 0.0369], ["V", "1a", 0.3801, 0.776, 0.2243], ["V", "1a", 0.3841, 0.6824, 0.8008], ["V", "1a", 0.8434, 0.2307, 0.3031], ["V", "1a", 0.9372, 0.228, 0.7271], ["O", "1a", 0.0362, 0.0669, 0.3859], ["O", "1a", 0.0868, 0.7638, 0.1166], ["O", "1a", 0.2097, 0.8718, 0.8791], ["O", "1a", 0.2481, 0.3716, 0.7679], ["O", "1a", 0.3741, 0.7135, 0.3833], ["O", "1a", 0.3963, 0.7431, 0.6409], ["O", "1a", 0.5343, 0.0757, 0.2575], ["O", "1a", 0.5342, 0.5723, 0.1412], ["O", "1a", 0.6691, 0.7128, 0.9094], ["O", "1a", 0.7465, 0.397, 0.6471], ["O", "1a", 0.8497, 0.5166, 0.4099], ["O", "1a", 0.8642, 0.2196, 0.8843], ["O", "1a", 0.9234, 0.2515, 0.151], ["O", "1a", 0.9197, 0.9423, 0.617]], "relaxed_in": "r²SCAN+U (U = 3 eV on Cu and 1 eV on V)", "starting_structure": "a calculated one from the Materials Project"}, "ground_state": {"method": "r²SCAN+U", "program": "dft", "energy_above_hull_meV_per_atom": 3, "magnetic_order": "ferrimagnetic", "kind_of_order_is_decided_in_this_method": false}, "notes_on_the_results": {"notes": ["By Löwdin's projections, Cu1's d orbitals hold 9.21 electrons, and dxy + dx²−y² − (dxz + dyz)/2 − dz² is −0.67, with z along the axis of Vzz; Cu2's d orbitals hold 9.21 electrons, and dxy + dx²−y² − (dxz + dyz)/2 − dz² is −0.67, with z along the axis of Vzz; Cu3's d orbitals hold 9.21 electrons, and dxy + dx²−y² − (dxz + dyz)/2 − dz² is −0.66, with z along the axis of Vzz. These counts move charge from anions to cations, so they compare only between sites with like neighbours, and to about 0.03 electron. A positive imbalance makes Vzz more positive, but uneven p orbitals, which aren't counted, often outweigh it.", "Where the asymmetry is near 1, Vzz's sign and axis say little.", "The remaining notes are on the crystal's structure and ground state.", "The magnetic order is undecided, since the lowest states are too close to rank with confidence.", "The gap depends on the order: in r²SCAN+U and on the same k-points, another state, with opposed spins and no net moment, has a gap that is 0.10 eV wider.", "The electrons with a U may settle in several states, and this is the lowest that a search found in this cell."]}, "run_times": {"this_property": ["r²SCAN+U single point with electric field gradients (22 atoms, 192 k-points, spin-polarised): 2.0 min on 16 vCPUs (AMD EPYC).", "r²SCAN+U single point (22 atoms, 192 k-points, spin-polarised): 2.7 min on 16 vCPUs (AMD EPYC).", "Together these used 75 vCPU-minutes."]}}